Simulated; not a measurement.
{"property": "core-level binding energies and their shifts (XPS)", "surface": "bare MgO(100)", "species": "What this step leaves on the surface.", "step": "Dissociative adsorption, on bare MgO(100): TiCl₄ dissociates at its bond to Cl", "equation": "TiCl₄ → TiCl₃* + Cl*", "notation": "A star marks what is bound to the surface.", "molecules": ["TiCl₄, titanium tetrachloride"], "structure_from": "r²SCAN+rVV10 in our DFT code relaxed it, after a search with a learned potential. Nothing here shows that the step occurs, and the product may have lower forms.", "series": ["Core levels after a step on several surfaces: TiCl₄ dissociates at its bond to Cl, changing the surface", "Core levels after a step on bare MgO(100): MCl₄ dissociates at its bond to Cl, changing the central atom M", "Core levels after a step on bare MgO(100): TiL₄ dissociates at its bond to L, changing the ligand L"], "slab": "The slab was cut from the bulk crystal, with 3 planes, of which the lowest is held. Its back is bare and relaxed. Here its cell has 48 Mg, 48 O, Ti and 4 Cl in all, on 1.41 nm², which makes 0.71 of the added species per nm².", "definition": "A binding energy is the energy that takes one electron out of that atom's core shell, with the other electrons relaxed and the nuclei held, as in the main line of an X-ray photoelectron spectrum (XPS). It counts from the clean face's vacuum level, with the substrate's own lines held where they are on the clean face, as spectra are aligned in practice. A measured spectrum counts from the sample's Fermi level, and so lies several eV lower, so it's the distances between the lines here, the substrate's included, that compare with one. A shift is this line less the other, so that a positive one is a higher binding energy. Its initial-state part is the change in the depth of the shell's Kohn–Sham level without a hole, and its final-state part is the rest, which is negative where the hole is better screened. Satellites, multiplets and vibrations are left out.", "method": "Plane-wave PAW DFT in VASP 6.6.1, in r²SCAN, HSE06 and PBEsol, all on that one structure, with a cutoff of 450 eV, real-space projectors, Gaussian smearing of 0.05 eV, the Γ point, and the Coulomb kernel cut off across the vacuum. The PAW files are Mg_GW, O, Ti_sv and Cl_GW. Each energy is the difference of two self-consistent total energies, with and without the hole (ΔSCF). The hole is spherical and has no spin, and the rest of the core is frozen. The runs have no spin. The electron leaves the slab. Our own classical correction turns the thin slab, with a hole in every cell, into a thick solid with one hole. It treats the hole as a charge in a layered dielectric (after Komsa and Pasquarello, Phys. Rev. Lett. 110, 095505, 2013), whose permittivity is the slab's own answer to a field in r²SCAN. With a hole the bands' fillings are held, with few or no empty bands, so VASP's warnings of too few bands and of their order are expected. The energy is minimised until a step gains under 3 meV, or for at most 16 steps (twice, if those still gain over 30), in PBEsol from the ground state's orbitals, and then in each other functional from the last one's. That aims at the state which grows out of the ground state, though where the hole pulls an empty level down, electrons can drift into it. Charges are Bader's, from critic2, and count the hole's own. They're only a rough guide to a shift, since a hole makes its atom's basin swell, and the border between two atoms of one element moves easily. So a species' gain of Bader electrons overstates what the hole draws from the slab, most of all where its atom is bonded to the surface. A bond here is a distance within about 0.4 Å of the sum of two covalent radii.", "scale": "The calculation gives only differences, so each functional is made to match one measured line of each element, which no shift depends on: Ti 2p3/2 at 453.8 eV from the Fermi level in titanium (as given by the X-Ray Data Booklet), with HSE06 made to match r²SCAN on TiCl4 gas instead; Cl 2p3/2 at 207.39 eV in HCl gas (as given by Beach, 1985); Mg 2p3/2 at 49.5 eV from the Fermi level in magnesium (as given by the X-Ray Data Booklet), with HSE06 made to match r²SCAN on MgCp2 gas instead; O 1s at 539.9 eV in H2O gas (as given by Ozaki et al., 2016). ", "known_errors": "Our lab check was on OH, water and small molecules on oxides, half of them on TiO₂. r²SCAN missed 14 measured shifts between two lines of one element in one sample by 0.30 eV on average, or 11% of their mean size (HSE06 by 0.31 eV and PBEsol by 0.29 eV), and by 1.1 at most, and had the right sign in 14 of the 14 of 0.2 eV or more. It missed 4 distances between lines of unlike elements by 0.34 eV on average, or 0.16% (HSE06 by 0.26 eV and PBEsol by 0.53 eV), and by 0.5 at most. That met our own marks. It had no case like this one, with such a species on this sort of substrate, so these values' errors may be larger. A transition metal's own line in a compound is less sure: r²SCAN missed 6 measured shifts of Ti, Cr, Fe and Co between gases by 0.45 eV on average, or 18% (HSE06 by 0.30 eV). The scale of Ti and Mg is set in a metallic crystal, and carries over to other materials less well. On such scales r²SCAN's binding energies of gases were off from measurements by -0.1 to +0.1 eV for Sn, -1.2 to -0.3 eV for Ti, -1.1 to -0.3 eV for Cr, +0.3 to +0.4 eV for Fe and +0.2 to +0.9 eV for Co (at most 0.3%), and no other element was tested. A distance between such a line and another element's has that error too, and shifts between like compounds should be surer. On the molecules by which we chose the PAW files, r²SCAN's shifts differed on average from those of all-electron PySCF, whose whole core relaxes, by 0.09 eV for Ti (3%; 3 molecules; 0.10 eV in the final-state part alone), 0.09 eV for Cl (3%; 7 molecules; 0.03 eV in the final-state part alone), 0.29 eV for Mg (12%; 4 molecules; 0.07 eV in the final-state part alone) and 0.03 eV for O (2%; 8 molecules; 0.05 eV in the final-state part alone). In tests on a few insulators and semiconductors, a line moved by 0.03 eV on average and 0.16 at most with the holes twice as far apart, at the same coverage (21 holes, in PBEsol); by 0.03 eV on average and 0.10 at most with a thicker slab (9 holes, in PBEsol); by 0.01 eV on average and 0.08 at most with a finer k-mesh (15 holes, in PBEsol); by 0.03 eV on average and 0.13 at most with a cutoff of 600 eV and exact projectors (9 holes, in r²SCAN). Between our thin slabs of one compound, the distance of the substrate's own lines from each other varies by up to about 0.4 eV (0.7 in SrTiO₃). No shift of a surface species from a free molecule was checked against measurements, and such a one also has the error of the face's vacuum level. The lines are for this coverage, and include the field of the species in the other cells. In three PBEsol tests outside metals, a quarter of the coverage moved a line by 0.14 to 0.37 eV, or 14 to 27% of the species' change to the vacuum level. A line also depends on its structure: bonds 0.02 Å shorter moved one molecule's Hf 4f by 0.22 eV.", "not_calculated": "The lines of 2 further sorts of atom in or beside the species.", "substrate": {"about": "Its own lines are of a hole on one atom near the clean slab's middle, which is only 2 Å under its outermost atoms, moved by their initial-state shifts to the mean of that element's atoms there.", "binding_energy_eV": {"Mg 2p3/2": {"r²SCAN": 53.14, "HSE06": 53.14, "PBEsol": 53.01}, "O 1s": {"r²SCAN": 533.87, "HSE06": 533.69, "PBEsol": 534.04}}, "electronic_permittivity_in_the_slab's_middle_in_r²SCAN": 3.1, "change_of_the_vacuum_level_from_the_clean_face's_in_r²SCAN_eV": 1.92}, "lines": [{"line": "Ti 2p3/2", "atom": "Ti1", "which_is": "Ti in Cl3Ti, bonded to 3 Cl, and to 2 O of the surface", "atoms_like_it_with_itself": 1, "bond_lengths_ang": {"Cl": [2.21, 2.27, 2.41], "surface O": [1.89, 1.92]}, "height_over_the_clean_face's_outermost_heavy_atom_ang": 1.9, "doubt": "Its energy was slow to settle, probably as electrons drifted into a level that the hole pulls down. So every functional's value may include some or all of that transfer, and a measured line may be split, or lie higher. ", "binding_energy_eV": {"r²SCAN": 461.69, "HSE06": 461.87, "PBEsol": 461.33}, "shifts": [{"from": "free TiCl4's Ti bonded to 4 Cl", "eV": {"r²SCAN": -3.27, "HSE06": -3.09, "PBEsol": -3.22}, "initial-state_part_in_r²SCAN_eV": -1.85, "final-state_part_in_r²SCAN_eV": -1.42}], "in_r²SCAN": {"bader_charge_without_and_with_the_hole_e": [2.06, 1.78], "species'_gain_of_bader_electrons_with_the_hole": 0.57, "correction_for_the_hole's_images_already_included_eV": 2.09}}, {"line": "Cl 2p3/2", "atom": "Cl2", "which_is": "Cl in Cl3Ti, bonded to Ti, and to Mg of the surface", "atoms_like_it_with_itself": 1, "bond_lengths_ang": {"Ti": [2.41], "surface Mg": [2.6]}, "height_over_the_clean_face's_outermost_heavy_atom_ang": 2.6, "binding_energy_eV": {"r²SCAN": 202.52, "HSE06": 202.51, "PBEsol": 202.57}, "shifts": [{"from": "free TiCl4's Cl bonded to Ti", "eV": {"r²SCAN": -3.5, "HSE06": -3.56, "PBEsol": -3.46}, "initial-state_part_in_r²SCAN_eV": -2.67, "final-state_part_in_r²SCAN_eV": -0.83}], "in_r²SCAN": {"bader_charge_without_and_with_the_hole_e": [-0.7, 0.01], "species'_gain_of_bader_electrons_with_the_hole": 0.21, "correction_for_the_hole's_images_already_included_eV": 2.18}}, {"line": "Cl 2p3/2", "atom": "Cl3", "which_is": "Cl, bonded to Mg of the surface", "atoms_like_it_with_itself": 1, "bond_lengths_ang": {"surface Mg": [2.3]}, "height_over_the_clean_face's_outermost_heavy_atom_ang": 2.7, "binding_energy_eV": {"r²SCAN": 200.86, "HSE06": 200.78, "PBEsol": 200.99}, "shifts": [{"from": "free TiCl4's Cl bonded to Ti", "eV": {"r²SCAN": -5.16, "HSE06": -5.29, "PBEsol": -5.04}, "initial-state_part_in_r²SCAN_eV": -4.74, "final-state_part_in_r²SCAN_eV": -0.42}], "in_r²SCAN": {"bader_charge_without_and_with_the_hole_e": [-0.86, 0.01], "species'_gain_of_bader_electrons_with_the_hole": 0.12, "correction_for_the_hole's_images_already_included_eV": 2.22}}, {"line": "Cl 2p3/2", "atom": "Cl4", "which_is": "Cl in Cl3Ti, bonded to Ti", "atoms_like_it_with_itself": 1, "bond_lengths_ang": {"Ti": [2.27]}, "height_over_the_clean_face's_outermost_heavy_atom_ang": 2.8, "binding_energy_eV": {"r²SCAN": 202.72, "HSE06": 202.73, "PBEsol": 202.76}, "shifts": [{"from": "free TiCl4's Cl bonded to Ti", "eV": {"r²SCAN": -3.3, "HSE06": -3.34, "PBEsol": -3.27}, "initial-state_part_in_r²SCAN_eV": -2.33, "final-state_part_in_r²SCAN_eV": -0.97}], "in_r²SCAN": {"bader_charge_without_and_with_the_hole_e": [-0.61, 0.05], "species'_gain_of_bader_electrons_with_the_hole": 0.23, "correction_for_the_hole's_images_already_included_eV": 2.18}}, {"line": "Cl 2p3/2", "atom": "Cl5", "which_is": "Cl in Cl3Ti, bonded to Ti", "atoms_like_it_with_itself": 1, "bond_lengths_ang": {"Ti": [2.21]}, "height_over_the_clean_face's_outermost_heavy_atom_ang": 2.8, "binding_energy_eV": {"r²SCAN": 203.31, "HSE06": 203.31, "PBEsol": 203.33}, "shifts": [{"from": "free TiCl4's Cl bonded to Ti", "eV": {"r²SCAN": -2.71, "HSE06": -2.75, "PBEsol": -2.7}, "initial-state_part_in_r²SCAN_eV": -1.72, "final-state_part_in_r²SCAN_eV": -0.99}], "in_r²SCAN": {"bader_charge_without_and_with_the_hole_e": [-0.56, 0.07], "species'_gain_of_bader_electrons_with_the_hole": 0.24, "correction_for_the_hole's_images_already_included_eV": 2.18}}, {"line": "Mg 2p3/2", "atom": "Mg6", "which_is": "surface Mg bonded to 5 O, and to Cl of the species", "atoms_like_it_with_itself": 1, "bond_lengths_ang": {"O": [2.04, 2.11, 2.17, 2.17, 2.23], "species Cl": [2.6]}, "height_over_the_clean_face's_outermost_heavy_atom_ang": 0.1, "binding_energy_eV": {"r²SCAN": 53.94, "HSE06": 53.99, "PBEsol": 53.77}, "shifts": [{"from": "the substrate's own line", "eV": {"r²SCAN": 0.8, "HSE06": 0.84, "PBEsol": 0.77}, "initial-state_part_in_r²SCAN_eV": 0.64, "final-state_part_in_r²SCAN_eV": 0.16}], "in_r²SCAN": {"bader_charge_without_and_with_the_hole_e": [1.69, 2.27], "correction_for_the_hole's_images_already_included_eV": 1.97}}, {"line": "O 1s", "atom": "O7", "which_is": "surface O bonded to 2 Mg, and to Ti of the species", "atoms_like_it_with_itself": 1, "bond_lengths_ang": {"Mg": [2.05, 2.09], "species Ti": [1.89]}, "height_over_the_clean_face's_outermost_heavy_atom_ang": 0.7, "binding_energy_eV": {"r²SCAN": 534.25, "HSE06": 534.17, "PBEsol": 534.38}, "shifts": [{"from": "the substrate's own line", "eV": {"r²SCAN": 0.38, "HSE06": 0.48, "PBEsol": 0.34}, "initial-state_part_in_r²SCAN_eV": 1.23, "final-state_part_in_r²SCAN_eV": -0.85}], "in_r²SCAN": {"bader_charge_without_and_with_the_hole_e": [-1.38, -0.86], "correction_for_the_hole's_images_already_included_eV": 2.06}}, {"line": "Mg 2p3/2", "atom": "Mg8", "which_is": "surface Mg bonded to 3 O, and to Cl of the species", "atoms_like_it_with_itself": 1, "bond_lengths_ang": {"O": [2.01, 2.14, 2.14], "species Cl": [2.3]}, "height_over_the_clean_face's_outermost_heavy_atom_ang": 0.4, "binding_energy_eV": {"r²SCAN": 53.66, "HSE06": 53.72, "PBEsol": 53.51}, "shifts": [{"from": "the substrate's own line", "eV": {"r²SCAN": 0.52, "HSE06": 0.57, "PBEsol": 0.5}, "initial-state_part_in_r²SCAN_eV": 0.34, "final-state_part_in_r²SCAN_eV": 0.18}], "in_r²SCAN": {"bader_charge_without_and_with_the_hole_e": [1.67, 2.21], "correction_for_the_hole's_images_already_included_eV": 2.01}}, {"line": "O 1s", "atom": "O9", "which_is": "surface O bonded to 5 Mg, and to Ti of the species", "atoms_like_it_with_itself": 1, "bond_lengths_ang": {"Mg": [2.13, 2.17, 2.29, 2.34, 2.46], "species Ti": [1.92]}, "height_over_the_clean_face's_outermost_heavy_atom_ang": 0.2, "binding_energy_eV": {"r²SCAN": 534.58, "HSE06": 534.49, "PBEsol": 534.69}, "shifts": [{"from": "the substrate's own line", "eV": {"r²SCAN": 0.71, "HSE06": 0.8, "PBEsol": 0.65}, "initial-state_part_in_r²SCAN_eV": 1.37, "final-state_part_in_r²SCAN_eV": -0.66}], "in_r²SCAN": {"bader_charge_without_and_with_the_hole_e": [-1.45, -0.89], "correction_for_the_hole's_images_already_included_eV": 2.03}}], "agreement_of_the_functionals": {"shifts_whose_sign_they_agree_on": 9, "shifts_whose_sign_they_disagree_on": 0, "their_mean_span": "0.12 eV, or 5% of the shifts' mean size"}, "clean_face's_top_atoms'_binding_energies_in_r²SCAN_eV": ["O bonded to 5 Mg, 0.0 Å deep: 533.71", "Mg bonded to 5 O, 0.0 Å deep: 53.87"], "structure": {"about": "In Å, with z along the outward normal. The atoms with lines are numbered, and the rest of the species and the slab's nearest atoms follow.", "cell_ang": [[11.866, 0.0, 0.0], [0.0, 11.866, 0.0], [0.0, 0.0, 18.0]], "atoms": ["Ti1 0.00 0.00 0.00", "Cl2 2.13 0.79 0.79", "Cl3 -3.79 -1.66 0.84", "Cl4 -0.90 1.89 0.90", "Cl5 -0.12 -2.00 0.92", "Mg6 2.48 1.36 -1.72", "O7 -1.45 -0.09 -1.21", "Mg8 -3.67 -1.78 -1.45", "O9 0.97 -0.20 -1.64", "O -5.06 -3.16 -1.92", "O 3.89 2.83 -1.87", "Mg -0.63 1.62 -1.98", "Mg -0.58 -1.86 -1.90", "O 3.92 -0.17 -1.90", "Mg 2.48 -1.69 -1.86", "O -4.95 -0.13 -1.89", "O -2.08 -3.15 -1.90", "O 0.91 2.85 -1.91", "O 2.37 1.31 -3.95", "Mg 0.93 -0.15 -3.99", "O -3.50 -1.61 -3.99", "Mg -3.64 1.44 -1.82", "Mg -6.48 -1.64 -1.87", "Mg -3.56 -4.61 -1.89", "Mg 5.36 1.32 -1.89", "Mg -2.07 -0.17 -4.08", "Mg 2.40 4.31 -1.90", "O 0.94 -3.16 -1.93", "Mg 3.88 2.81 -3.97", "Mg 3.89 -0.15 -3.97", "O 2.38 -1.62 -3.96", "O -0.58 -1.60 -3.94", "Mg 0.94 2.83 -3.99"]}, "run_times": ["the ground state of a slab in VASP, in PBEsol and then r²SCAN and then HSE06, with its answer to a field (101 atoms): 571 s on 16 vCPUs (AMD EPYC).", "a core hole of a slab in VASP, in PBEsol and then r²SCAN and then HSE06, 9 runs (101 atoms): 332 to 687 s each on 16 vCPUs (AMD EPYC, Intel Xeon)."]}